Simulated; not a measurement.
{"material": "amorphous B₂Sr₂O₅ on InAs", "family": "amorphous insulators on silicon, germanium and other cubic channels", "design": {"channel": "InAs", "host": "B", "guest": "Sr", "share": 0.5, "nitrogen": 0}, "what": "one periodic stack of amorphous B₂Sr₂O₅ and InAs(001), with two interfaces", "formula": "In48Sr38As40B38O107", "method": "A stack is periodic, with two abrupt interfaces on InAs(001), and has no native oxide, interlayer, hydrogen or fixed charge. Both of the channel's faces end in In. The insulator has just enough extra anions to take the electrons of the faces' cut bonds. The insulator was melted and quenched between the faces by the learned potential PET-MAD, with every mass set to 25 u, under restraints that keep the channel whole, its back bonds free of anions, the anions apart and the film unpolarised. Then r²SCAN relaxed it for up to about eight steps at one k-point, with the channel's inner planes held, and lined up the two sides by the potentials at their atoms. The insulator's edges are medians over 6 cells of the glass alone, which PET-MAD quenched and r²SCAN relaxed. They are from PBE0 with 1/ε∞ of exact exchange, in one snapshot of PET-MAD's zero-point and 300 K vibrations. The channel's edges are HSE06's at r²SCAN's lattice, with the valence edge raised as spin–orbit coupling raises r²SCAN's. The code is our DFT code, but for the channel's lattice and spin–orbit shift and the glass's ε∞, which are VASP's.", "check_against_measurements": {"summary": "This method failed its check, against internal photoemission from one group on 12 channels and photoemission from seven groups on silicon. Between channels, a change in the insulator's conduction edge over the channel's valence edge was 0.68 eV off (root mean square), where 0.5 was allowed and predicting no change gives 0.70. A change of insulator was 0.69 eV off for electrons, against 0.64, and 0.87 for holes, against 0.92. Without silica, both were about twice as far off as predicting no change. Against internal photoemission, the conduction edges of insulators other than silica lay 0.5 eV too low on silicon, on average, and 0.5 eV too high on germanium. Barriers for holes were 0.7 eV too high on average, and Al₂O₃'s and HfO₂'s on silicon 0.9 to 2.3 eV too high. Nine of the alloy channels weren't compared, SiGe among them. The channel's gap, which the barrier for electrons subtracts, is unchecked, as are the density, the permittivity and the bonds.", "properties": {}}, "caveats": ["The potential feels no long-range field, and it sets where the ions near the interface end up, and so the interface's dipole. Melting eight pairs again in r²SCAN moved their mean barriers by up to 0.7 eV, and the standard errors leave that out.", "A stack has a gap if r²SCAN gives it over 0.3 eV at its one k-point. The others are averaged in, and the mean is unsound if they are the majority.", "By our own rule, a cell is partly crystallised if its cations' strongest Bragg peak is over half a perfect crystal's. Glassy ones have 0.15 to 0.4 of it, and some lie between.", "The hybrid's gaps of these glasses can miss those of real films by about 2 eV either way. Silica's is 9.9 eV against a measured 8.9 (Afanas'ev and Stesmans, 2000)."], "this_stack": {"electron_barrier_ev": 3.483, "hole_barrier_ev": 3.011, "r2scan_gap_at_one_k_point_ev": 1.34}, "mean_of_all_stacks": {"electron_barrier_ev": 3.732, "hole_barrier_ev": 2.763, "percent_with_a_gap": 100.0}, "partly_crystallised": false, "strongest_bragg_peak_of_the_cations": 0.134, "mean_atom_of_the_channel_faces": {"bonds_to_insulator_anions": 2.125, "bonds_to_insulator_cations": 0.062, "bonds_along_the_face": 0.0, "share_with_under_four_bonds": 0.0}, "largest_force_left_ev_angstrom": 0.141, "quench_ps": 13.8, "structure_from_learned_potential": {"lattice_angstrom": [[12.219, 0.0, 0.0], [0.0, 12.219, 0.0], [0.0, 0.0, 36.482]], "sites_fractional": [["In", 0.0143, 0.0198, 0.4129], ["In", 0.2403, 0.2216, 0.4192], ["In", 0.9955, 0.4852, 0.4229], ["In", 0.2499, 0.7831, 0.4157], ["In", 0.4822, 0.9739, 0.4156], ["In", 0.7864, 0.2699, 0.4242], ["In", 0.524, 0.5295, 0.4202], ["In", 0.7399, 0.7302, 0.4261], ["As", 0.1311, 0.371, 0.3803], ["As", 0.3772, 0.1189, 0.3749], ["As", 0.1192, 0.8824, 0.3713], ["As", 0.3716, 0.6312, 0.3801], ["As", 0.6292, 0.3746, 0.3828], ["As", 0.8745, 0.1369, 0.3753], ["As", 0.6343, 0.8673, 0.3795], ["As", 0.8758, 0.6214, 0.3814], ["In", 0.0052, 0.2557, 0.3345], ["In", 0.2523, 0.0031, 0.3323], ["In", 0.9935, 0.7445, 0.3352], ["In", 0.2519, 0.5008, 0.3367], ["In", 0.5031, 0.2528, 0.3363], ["In", 0.7495, 0.001, 0.3358], ["In", 0.5008, 0.7497, 0.3359], ["In", 0.7503, 0.4992, 0.3368], ["As", 0.125, 0.125, 0.2931], ["As", 0.375, 0.375, 0.2931], ["As", 0.125, 0.625, 0.2931], ["As", 0.375, 0.875, 0.2931], ["As", 0.625, 0.125, 0.2931], ["As", 0.875, 0.375, 0.2931], ["As", 0.625, 0.625, 0.2931], ["As", 0.875, 0.875, 0.2931], ["In", 0.0, 0.0, 0.2512], ["In", 0.25, 0.25, 0.2512], ["In", 0.0, 0.5, 0.2512], ["In", 0.25, 0.75, 0.2512], ["In", 0.5, 0.0, 0.2512], ["In", 0.75, 0.25, 0.2512], ["In", 0.5, 0.5, 0.2512], ["In", 0.75, 0.75, 0.2512], ["As", 0.125, 0.375, 0.2093], ["As", 0.375, 0.125, 0.2093], ["As", 0.125, 0.875, 0.2093], ["As", 0.375, 0.625, 0.2093], ["As", 0.625, 0.375, 0.2093], ["As", 0.875, 0.125, 0.2093], ["As", 0.625, 0.875, 0.2093], ["As", 0.875, 0.625, 0.2093], ["In", 0.0, 0.25, 0.1675], ["In", 0.25, 0.0, 0.1675], ["In", 0.0, 0.75, 0.1675], ["In", 0.25, 0.5, 0.1675], ["In", 0.5, 0.25, 0.1675], ["In", 0.75, 0.0, 0.1675], ["In", 0.5, 0.75, 0.1675], ["In", 0.75, 0.5, 0.1675], ["As", 0.125, 0.125, 0.1256], ["As", 0.375, 0.375, 0.1256], ["As", 0.125, 0.625, 0.1256], ["As", 0.375, 0.875, 0.1256], ["As", 0.625, 0.125, 0.1256], ["As", 0.875, 0.375, 0.1256], ["As", 0.625, 0.625, 0.1256], ["As", 0.875, 0.875, 0.1256], ["In", 0.997, 0.0033, 0.0829], ["In", 0.2496, 0.2502, 0.0839], ["In", 0.9979, 0.5025, 0.0833], ["In", 0.2473, 0.7491, 0.0831], ["In", 0.5054, 0.9995, 0.0825], ["In", 0.7534, 0.2465, 0.0823], ["In", 0.5009, 0.5005, 0.0835], ["In", 0.7456, 0.7538, 0.0829], ["As", 0.1111, 0.3614, 0.0418], ["As", 0.3846, 0.1349, 0.0415], ["As", 0.1233, 0.88, 0.0408], ["As", 0.3644, 0.6133, 0.0426], ["As", 0.6326, 0.3792, 0.0412], ["As", 0.871, 0.1191, 0.037], ["As", 0.6228, 0.8734, 0.0378], ["As", 0.8803, 0.6382, 0.0419], ["In", 0.0076, 0.2278, 0.9936], ["In", 0.2744, 0.9886, 0.0049], ["In", 0.9783, 0.7827, 0.9973], ["In", 0.2444, 0.4731, 0.0016], ["In", 0.4997, 0.2694, 0.9986], ["In", 0.7615, 0.9805, 0.9928], ["In", 0.4725, 0.7538, 0.0024], ["In", 0.7526, 0.5154, 0.0023], ["O", 0.4919, 0.3091, 0.8156], ["Sr", 0.039, 0.1859, 0.6121], ["O", 0.8779, 0.8835, 0.9663], ["O", 0.5308, 0.2256, 0.7049], ["O", 0.5275, 0.4259, 0.6398], ["O", 0.123, 0.7381, 0.453], ["Sr", 0.5372, 0.3973, 0.5718], ["O", 0.5726, 0.836, 0.5241], ["Sr", 0.4327, 0.3323, 0.7496], ["O", 0.441, 0.7257, 0.6956], ["Sr", 0.1794, 0.3387, 0.8013], ["O", 0.1843, 0.366, 0.5523], ["O", 0.0249, 0.6956, 0.6968], ["B", 0.601, 0.1287, 0.5513], ["B", 0.5842, 0.1286, 0.7063], ["Sr", 0.5368, 0.2478, 0.4759], ["O", 0.299, 0.3888, 0.6934], ["Sr", 0.3023, 0.0217, 0.5895], ["B", 0.9396, 0.4921, 0.7743], ["Sr", 0.9513, 0.9742, 0.8984], ["O", 0.3681, 0.8697, 0.9814], ["O", 0.422, 0.6743, 0.6094], ["B", 0.9643, 0.8545, 0.8023], ["B", 0.6017, 0.6574, 0.9509], ["O", 0.9562, 0.9851, 0.5428], ["B", 0.5242, 0.9352, 0.5312], ["Sr", 0.5603, 0.8059, 0.6038], ["O", 0.998, 0.7747, 0.895], ["B", 0.544, 0.4901, 0.4994], ["B", 0.8099, 0.7384, 0.6142], ["O", 0.8508, 0.8239, 0.636], ["Sr", 0.3435, 0.9277, 0.6878], ["O", 0.0279, 0.3499, 0.6539], ["Sr", 0.8004, 0.037, 0.7998], ["B", 0.0332, 0.4488, 0.6665], ["B", 0.6342, 0.1474, 0.934], ["O", 0.5494, 0.5638, 0.6861], ["Sr", 0.7097, 0.9137, 0.6925], ["O", 0.317, 0.0116, 0.7873], ["O", 0.5274, 0.7081, 0.8137], ["Sr", 0.7439, 0.3072, 0.7369], ["O", 0.7514, 0.7673, 0.5826], ["B", 0.3402, 0.7501, 0.6171], ["B", 0.7559, 0.2322, 0.587], ["O", 0.0462, 0.6639, 0.9625], ["O", 0.203, 0.6894, 0.8238], ["O", 0.9979, 0.7087, 0.5543], ["O", 0.2354, 0.713, 0.6207], ["B", 0.2549, 0.3157, 0.5784], ["B", 0.5356, 0.6756, 0.6817], ["O", 0.827, 0.6311, 0.6242], ["O", 0.5288, 0.2052, 0.5424], ["O", 0.4049, 0.7704, 0.8653], ["B", 0.8195, 0.8159, 0.7595], ["B", 0.3214, 0.3687, 0.9463], ["Sr", 0.0446, 0.915, 0.7214], ["O", 0.2556, 0.0538, 0.9523], ["O", 0.2154, 0.3486, 0.9567], ["O", 0.3425, 0.3763, 0.5903], ["Sr", 0.3385, 0.8997, 0.9166], ["O", 0.4151, 0.9502, 0.5339], ["O", 0.9734, 0.939, 0.8263], ["O", 0.5712, 0.2291, 0.9491], ["O", 0.6149, 0.7412, 0.6683], ["B", 0.2477, 0.1377, 0.8757], ["O", 0.0007, 0.2811, 0.5522], ["O", 0.2348, 0.2143, 0.5913], ["O", 0.3939, 0.3898, 0.9762], ["O", 0.2641, 0.4665, 0.7528], ["B", 0.5909, 0.3611, 0.8083], ["B", 0.1629, 0.6375, 0.4652], ["O", 0.634, 0.6276, 0.9851], ["O", 0.7976, 0.7851, 0.4756], ["B", 0.593, 0.4723, 0.6652], ["O", 0.3337, 0.2443, 0.4652], ["O", 0.6771, 0.1074, 0.7254], ["O", 0.9242, 0.9902, 0.4586], ["Sr", 0.9845, 0.8351, 0.4932], ["O", 0.8493, 0.9109, 0.7416], ["Sr", 0.3705, 0.5939, 0.908], ["O", 0.608, 0.4054, 0.7735], ["O", 0.7512, 0.7402, 0.7452], ["B", 0.1478, 0.6556, 0.9478], ["O", 0.5403, 0.0379, 0.6842], ["B", 0.1627, 0.1004, 0.9394], ["O", 0.2677, 0.63, 0.4774], ["B", 0.264, 0.0822, 0.7641], ["O", 0.14, 0.1008, 0.4417], ["O", 0.2027, 0.509, 0.857], ["B", 0.6927, 0.1, 0.8668], ["Sr", 0.8774, 0.6289, 0.9104], ["O", 0.0672, 0.1056, 0.9586], ["B", 0.9365, 0.6265, 0.5503], ["O", 0.6729, 0.6477, 0.9216], ["O", 0.2745, 0.7651, 0.7239], ["O", 0.8809, 0.3904, 0.4482], ["O", 0.0995, 0.5441, 0.4634], ["Sr", 0.7783, 0.6286, 0.6906], ["B", 0.9079, 0.4058, 0.9361], ["O", 0.4995, 0.703, 0.947], ["O", 0.2418, 0.0998, 0.6613], ["Sr", 0.8341, 0.4284, 0.6228], ["O", 0.6989, 0.4434, 0.6739], ["Sr", 0.1267, 0.3452, 0.897], ["B", 0.1994, 0.6003, 0.8408], ["O", 0.3085, 0.5822, 0.7019], ["O", 0.0918, 0.9847, 0.5904], ["O", 0.1453, 0.0099, 0.5273], ["B", 0.029, 0.5978, 0.6831], ["O", 0.8368, 0.2059, 0.6103], ["O", 0.8715, 0.5489, 0.5432], ["Sr", 0.1476, 0.6553, 0.7581], ["O", 0.2513, 0.2256, 0.8532], ["Sr", 0.8237, 0.3628, 0.513], ["Sr", 0.0659, 0.8041, 0.6224], ["B", 0.9606, 0.2607, 0.7919], ["Sr", 0.3115, 0.5304, 0.6341], ["O", 0.685, 0.0624, 0.95], ["O", 0.7314, 0.5997, 0.8632], ["O", 0.0481, 0.0852, 0.673], ["B", 0.468, 0.7395, 0.8394], ["O", 0.6383, 0.9773, 0.6318], ["O", 0.1793, 0.7212, 0.9175], ["O", 0.9342, 0.4356, 0.9006], ["O", 0.6323, 0.0682, 0.8377], ["O", 0.1556, 0.9243, 0.6664], ["B", 0.0899, 0.3201, 0.534], ["O", 0.0234, 0.2744, 0.7611], ["B", 0.287, 0.4761, 0.7166], ["O", 0.1082, 0.537, 0.6623], ["O", 0.3622, 0.8779, 0.4442], ["Sr", 0.1874, 0.9075, 0.8244], ["O", 0.7295, 0.3369, 0.5766], ["O", 0.6674, 0.3731, 0.8351], ["B", 0.0657, 0.9916, 0.5538], ["Sr", 0.4331, 0.1203, 0.8246], ["Sr", 0.0092, 0.1357, 0.495], ["O", 0.4695, 0.4627, 0.471], ["O", 0.3702, 0.8592, 0.6228], ["O", 0.0039, 0.286, 0.8263], ["O", 0.3516, 0.3879, 0.9114], ["Sr", 0.5287, 0.3429, 0.8853], ["O", 0.6388, 0.1616, 0.8951], ["O", 0.6028, 0.6529, 0.4491], ["Sr", 0.8345, 0.3015, 0.8576], ["Sr", 0.1406, 0.2243, 0.7118], ["B", 0.6479, 0.594, 0.8874], ["O", 0.8586, 0.8065, 0.796], ["O", 0.15, 0.8935, 0.8904], ["Sr", 0.8024, 0.9756, 0.5908], ["Sr", 0.433, 0.7301, 0.4899], ["O", 0.2279, 0.5849, 0.9582], ["O", 0.1615, 0.1409, 0.9031], ["O", 0.8403, 0.4841, 0.7641], ["Sr", 0.7235, 0.9971, 0.4766], ["O", 0.8518, 0.2264, 0.7897], ["O", 0.9563, 0.3119, 0.9484], ["O", 0.3154, 0.0501, 0.8729], ["O", 0.6987, 0.1442, 0.5708], ["Sr", 0.3899, 0.2511, 0.6487], ["O", 0.75, 0.2009, 0.4743], ["O", 0.0959, 0.3164, 0.4971], ["O", 0.0352, 0.5101, 0.7847], ["O", 0.1842, 0.0441, 0.7409], ["O", 0.6034, 0.0181, 0.5393], ["B", 0.5518, 0.0381, 0.6437], ["B", 0.1041, 0.7966, 0.9], ["Sr", 0.6882, 0.5909, 0.7997], ["O", 0.4757, 0.0889, 0.6238], ["O", 0.5361, 0.0526, 0.4606], ["Sr", 0.2609, 0.4252, 0.4887], ["Sr", 0.7001, 0.6794, 0.5217], ["O", 0.9507, 0.5085, 0.6866], ["O", 0.2912, 0.1947, 0.7638], ["O", 0.0504, 0.8184, 0.7815], ["O", 0.5198, 0.5711, 0.5241], ["B", 0.1478, 0.0371, 0.6659], ["O", 0.5505, 0.5413, 0.8848], ["B", 0.3396, 0.6905, 0.7089], ["O", 0.8358, 0.4719, 0.9551], ["O", 0.8047, 0.0928, 0.8681], ["O", 0.633, 0.4246, 0.5048], ["Sr", 0.3082, 0.0443, 0.4856]]}, "structure_after_r2scan": {"lattice_angstrom": [[12.219, 0.0, 0.0], [0.0, 12.219, 0.0], [0.0, 0.0, 36.482]], "sites_fractional": [["In", 0.0161, 0.0148, 0.4116], ["In", 0.2388, 0.2181, 0.4204], ["In", 0.9951, 0.4855, 0.4233], ["In", 0.2533, 0.7812, 0.4166], ["In", 0.4834, 0.9721, 0.4171], ["In", 0.7903, 0.2671, 0.4246], ["In", 0.5232, 0.5257, 0.4203], ["In", 0.7353, 0.731, 0.4276], ["As", 0.1314, 0.3707, 0.3811], ["As", 0.3779, 0.118, 0.376], ["As", 0.1237, 0.8785, 0.3709], ["As", 0.3718, 0.629, 0.3803], ["As", 0.6305, 0.3717, 0.3832], ["As", 0.8764, 0.1353, 0.3749], ["As", 0.6327, 0.8656, 0.3793], ["As", 0.8749, 0.6236, 0.3826], ["In", 0.0061, 0.2564, 0.3348], ["In", 0.2536, 0.0039, 0.3327], ["In", 0.9931, 0.7437, 0.3356], ["In", 0.2508, 0.4997, 0.3369], ["In", 0.5028, 0.2521, 0.3369], ["In", 0.7488, 0.0001, 0.3362], ["In", 0.5, 0.7485, 0.3361], ["In", 0.7509, 0.4995, 0.3377], ["As", 0.125, 0.125, 0.2931], ["As", 0.375, 0.375, 0.2931], ["As", 0.125, 0.625, 0.2931], ["As", 0.375, 0.875, 0.2931], ["As", 0.625, 0.125, 0.2931], ["As", 0.875, 0.375, 0.2931], ["As", 0.625, 0.625, 0.2931], ["As", 0.875, 0.875, 0.2931], ["In", 0.0, 0.0, 0.2512], ["In", 0.25, 0.25, 0.2512], ["In", 0.0, 0.5, 0.2512], ["In", 0.25, 0.75, 0.2512], ["In", 0.5, 0.0, 0.2512], ["In", 0.75, 0.25, 0.2512], ["In", 0.5, 0.5, 0.2512], ["In", 0.75, 0.75, 0.2512], ["As", 0.125, 0.375, 0.2093], ["As", 0.375, 0.125, 0.2093], ["As", 0.125, 0.875, 0.2093], ["As", 0.375, 0.625, 0.2093], ["As", 0.625, 0.375, 0.2093], ["As", 0.875, 0.125, 0.2093], ["As", 0.625, 0.875, 0.2093], ["As", 0.875, 0.625, 0.2093], ["In", 0.0, 0.25, 0.1675], ["In", 0.25, 0.0, 0.1675], ["In", 0.0, 0.75, 0.1675], ["In", 0.25, 0.5, 0.1675], ["In", 0.5, 0.25, 0.1675], ["In", 0.75, 0.0, 0.1675], ["In", 0.5, 0.75, 0.1675], ["In", 0.75, 0.5, 0.1675], ["As", 0.125, 0.125, 0.1256], ["As", 0.375, 0.375, 0.1256], ["As", 0.125, 0.625, 0.1256], ["As", 0.375, 0.875, 0.1256], ["As", 0.625, 0.125, 0.1256], ["As", 0.875, 0.375, 0.1256], ["As", 0.625, 0.625, 0.1256], ["As", 0.875, 0.875, 0.1256], ["In", 0.9973, 0.0029, 0.0822], ["In", 0.2502, 0.2494, 0.0838], ["In", 0.9962, 0.5044, 0.0837], ["In", 0.2466, 0.7493, 0.0825], ["In", 0.5045, 0.9996, 0.082], ["In", 0.7528, 0.2463, 0.0822], ["In", 0.5002, 0.5008, 0.0832], ["In", 0.7436, 0.755, 0.0826], ["As", 0.1097, 0.3632, 0.0434], ["As", 0.3822, 0.1326, 0.0406], ["As", 0.1219, 0.8778, 0.0396], ["As", 0.3634, 0.6126, 0.042], ["As", 0.6307, 0.3779, 0.0407], ["As", 0.8709, 0.1207, 0.0371], ["As", 0.6197, 0.8725, 0.0368], ["As", 0.8779, 0.6379, 0.0418], ["In", 0.0119, 0.2316, 0.9952], ["In", 0.2736, 0.9853, 0.0032], ["In", 0.9731, 0.7817, 0.9966], ["In", 0.2423, 0.4713, 0.0019], ["In", 0.4975, 0.2673, 0.9981], ["In", 0.7607, 0.9821, 0.9932], ["In", 0.4709, 0.7498, 0.0005], ["In", 0.7509, 0.5145, 0.002], ["O", 0.4764, 0.2981, 0.815], ["Sr", 0.0426, 0.1756, 0.6092], ["O", 0.8735, 0.8837, 0.9659], ["O", 0.5277, 0.2162, 0.7058], ["O", 0.5288, 0.4076, 0.6386], ["O", 0.125, 0.7342, 0.4526], ["Sr", 0.5413, 0.3859, 0.5707], ["O", 0.5539, 0.8251, 0.5321], ["Sr", 0.4213, 0.3232, 0.7488], ["O", 0.4483, 0.7091, 0.6984], ["Sr", 0.1664, 0.327, 0.7994], ["O", 0.1839, 0.3573, 0.5506], ["O", 0.0139, 0.6749, 0.6981], ["B", 0.6057, 0.1194, 0.5517], ["B", 0.5717, 0.1144, 0.7087], ["Sr", 0.5359, 0.24, 0.4756], ["O", 0.2915, 0.3756, 0.6915], ["Sr", 0.2955, 0.0065, 0.5918], ["B", 0.9204, 0.4888, 0.7672], ["Sr", 0.9257, 0.9553, 0.8945], ["O", 0.3658, 0.8647, 0.9792], ["O", 0.4231, 0.6661, 0.6126], ["B", 0.9519, 0.846, 0.8005], ["B", 0.5926, 0.6417, 0.9495], ["O", 0.9358, 0.9789, 0.541], ["B", 0.5156, 0.9309, 0.5351], ["Sr", 0.5609, 0.7982, 0.606], ["O", 0.9811, 0.7581, 0.8945], ["B", 0.5456, 0.4822, 0.499], ["B", 0.8141, 0.7298, 0.6176], ["O", 0.8493, 0.8139, 0.641], ["Sr", 0.3288, 0.9164, 0.691], ["O", 0.0492, 0.3399, 0.6493], ["Sr", 0.7748, 0.033, 0.7952], ["B", 0.0439, 0.4375, 0.6629], ["B", 0.6252, 0.1382, 0.933], ["O", 0.545, 0.5425, 0.6857], ["Sr", 0.6869, 0.8928, 0.6963], ["O", 0.301, 0.9984, 0.7853], ["O", 0.5083, 0.7014, 0.8107], ["Sr", 0.7249, 0.2964, 0.7334], ["O", 0.7538, 0.7589, 0.5866], ["B", 0.3406, 0.7422, 0.6189], ["B", 0.7605, 0.2229, 0.5869], ["O", 0.041, 0.6582, 0.9642], ["O", 0.1777, 0.6817, 0.8243], ["O", 0.997, 0.705, 0.5549], ["O", 0.2346, 0.7065, 0.619], ["B", 0.2564, 0.3042, 0.5755], ["B", 0.5375, 0.6551, 0.6823], ["O", 0.8428, 0.6226, 0.6255], ["O", 0.5378, 0.1988, 0.542], ["O", 0.3867, 0.7583, 0.8632], ["B", 0.8065, 0.8013, 0.7601], ["B", 0.312, 0.3601, 0.9471], ["Sr", 0.0224, 0.9238, 0.7195], ["O", 0.257, 0.048, 0.9502], ["O", 0.2077, 0.3397, 0.959], ["O", 0.3431, 0.3647, 0.5884], ["Sr", 0.3199, 0.8896, 0.9145], ["O", 0.4086, 0.9575, 0.5357], ["O", 0.955, 0.9284, 0.8255], ["O", 0.5644, 0.2218, 0.9484], ["O", 0.6188, 0.717, 0.6681], ["B", 0.2293, 0.129, 0.8749], ["O", 0.9987, 0.2772, 0.5509], ["O", 0.2378, 0.2005, 0.5864], ["O", 0.3882, 0.3848, 0.9757], ["O", 0.2489, 0.4575, 0.7497], ["B", 0.5774, 0.3471, 0.8082], ["B", 0.1632, 0.6337, 0.4654], ["O", 0.6331, 0.6276, 0.9841], ["O", 0.7891, 0.7844, 0.4779], ["B", 0.593, 0.4557, 0.6641], ["O", 0.3327, 0.2373, 0.4666], ["O", 0.6583, 0.0877, 0.7303], ["O", 0.9253, 0.9791, 0.4565], ["Sr", 0.9835, 0.8282, 0.4922], ["O", 0.8319, 0.899, 0.7428], ["Sr", 0.357, 0.5835, 0.9058], ["O", 0.596, 0.393, 0.7736], ["O", 0.7359, 0.7276, 0.7455], ["B", 0.139, 0.648, 0.9475], ["O", 0.5253, 0.0277, 0.6858], ["B", 0.1612, 0.0971, 0.9407], ["O", 0.2685, 0.624, 0.477], ["B", 0.2543, 0.0714, 0.7614], ["O", 0.136, 0.0988, 0.4419], ["O", 0.1855, 0.4991, 0.856], ["B", 0.6709, 0.0875, 0.8647], ["Sr", 0.8594, 0.611, 0.9055], ["O", 0.0759, 0.1056, 0.9643], ["B", 0.9325, 0.6257, 0.5508], ["O", 0.6586, 0.6189, 0.9197], ["O", 0.2771, 0.745, 0.7246], ["O", 0.8774, 0.3937, 0.4477], ["O", 0.0969, 0.5421, 0.4649], ["Sr", 0.7852, 0.6145, 0.6918], ["B", 0.9002, 0.3962, 0.9356], ["O", 0.4898, 0.6852, 0.9459], ["O", 0.2316, 0.0875, 0.6568], ["Sr", 0.8385, 0.4169, 0.6228], ["O", 0.7001, 0.4302, 0.6725], ["Sr", 0.1191, 0.339, 0.8986], ["B", 0.178, 0.5914, 0.8407], ["O", 0.3145, 0.5664, 0.6995], ["O", 0.0715, 0.9717, 0.5888], ["O", 0.125, 0.9912, 0.5251], ["B", 0.0263, 0.5811, 0.682], ["O", 0.8398, 0.1977, 0.6112], ["O", 0.8648, 0.5504, 0.5431], ["Sr", 0.1343, 0.6525, 0.7569], ["O", 0.2351, 0.2186, 0.8531], ["Sr", 0.8256, 0.3624, 0.513], ["Sr", 0.0606, 0.7883, 0.6226], ["B", 0.9499, 0.2475, 0.7877], ["Sr", 0.3096, 0.5203, 0.6315], ["O", 0.6883, 0.062, 0.9492], ["O", 0.711, 0.5907, 0.8594], ["O", 0.0398, 0.0782, 0.6709], ["B", 0.4492, 0.7301, 0.8369], ["O", 0.6349, 0.9688, 0.6356], ["O", 0.1656, 0.7111, 0.916], ["O", 0.919, 0.4193, 0.8988], ["O", 0.6111, 0.0557, 0.8354], ["O", 0.1433, 0.9135, 0.6663], ["B", 0.0885, 0.3132, 0.5323], ["O", 0.0162, 0.2565, 0.7576], ["B", 0.2799, 0.4647, 0.7141], ["O", 0.1104, 0.5325, 0.6601], ["O", 0.363, 0.8766, 0.4459], ["Sr", 0.1711, 0.902, 0.8247], ["O", 0.7346, 0.3273, 0.5762], ["O", 0.6537, 0.3541, 0.8352], ["B", 0.0454, 0.9793, 0.552], ["Sr", 0.4148, 0.109, 0.8227], ["Sr", 0.9963, 0.1316, 0.4933], ["O", 0.469, 0.459, 0.4708], ["O", 0.3703, 0.8502, 0.6265], ["O", 0.9918, 0.2728, 0.8223], ["O", 0.3375, 0.3778, 0.9116], ["Sr", 0.5131, 0.3284, 0.8844], ["O", 0.6134, 0.1401, 0.8941], ["O", 0.5988, 0.651, 0.4492], ["Sr", 0.8256, 0.2872, 0.8543], ["Sr", 0.137, 0.2193, 0.7081], ["B", 0.6293, 0.5781, 0.8839], ["O", 0.8523, 0.7862, 0.795], ["O", 0.1269, 0.885, 0.8913], ["Sr", 0.8077, 0.9709, 0.5968], ["Sr", 0.4342, 0.7205, 0.49], ["O", 0.2202, 0.5768, 0.9571], ["O", 0.1497, 0.1355, 0.9043], ["O", 0.8233, 0.483, 0.7551], ["Sr", 0.7326, 0.9946, 0.4801], ["O", 0.8395, 0.2182, 0.7851], ["O", 0.9565, 0.3087, 0.9491], ["O", 0.2901, 0.0369, 0.8696], ["O", 0.7045, 0.1332, 0.571], ["Sr", 0.3899, 0.2423, 0.6466], ["O", 0.7696, 0.1952, 0.4754], ["O", 0.0939, 0.3094, 0.4954], ["O", 0.0148, 0.5028, 0.7799], ["O", 0.182, 0.0357, 0.7352], ["O", 0.602, 0.008, 0.541], ["B", 0.5451, 0.0281, 0.6454], ["B", 0.086, 0.7849, 0.8999], ["Sr", 0.6681, 0.5827, 0.7956], ["O", 0.473, 0.0783, 0.6238], ["O", 0.5503, 0.0481, 0.4604], ["Sr", 0.2607, 0.4205, 0.4885], ["Sr", 0.6962, 0.6803, 0.5253], ["O", 0.956, 0.4854, 0.6838], ["O", 0.282, 0.1837, 0.7631], ["O", 0.04, 0.8205, 0.7787], ["O", 0.5248, 0.5624, 0.5244], ["B", 0.1379, 0.0264, 0.6638], ["O", 0.531, 0.5283, 0.8804], ["B", 0.3447, 0.6733, 0.7093], ["O", 0.83, 0.4647, 0.9545], ["O", 0.7833, 0.0846, 0.8655], ["O", 0.6317, 0.4126, 0.5037], ["Sr", 0.2937, 0.0373, 0.4876]]}, "definitions": "The barrier for holes is the channel's valence edge less the insulator's, and that for electrons is the insulator's conduction edge less the channel's. By our own rule, the glass's valence edge passes over one filled level for every 20 anions, which in oxides usually puts it 0.2 to 0.7 eV under the highest, and with nitrogen can put it further. Its conduction edge passes over up to as many empty levels that are spread over fewer than ten atoms.", "run_times": ["r²SCAN and HSE06 on the channel's crystal in our DFT code (8 atoms): 52 s on 16 vCPUs (AMD EPYC).", "melt, quench and vibrations of the glass with PET-MAD, 6 runs (117 atoms): 2,378 to 2,568 s each on 4 vCPUs (AMD EPYC).", "r²SCAN relaxation of the glass in our DFT code, 6 runs (117 atoms): 240 to 799 s each on 16 vCPUs (AMD EPYC, Intel Xeon).", "levels of the glass in our DFT code, once with HSE06 and twice with dielectric-dependent PBE0, 6 runs (117 atoms): 255 to 711 s each on 16 vCPUs (AMD EPYC, Intel Xeon).", "melt and quench of the insulator on the channel with PET-MAD, 10 runs (271 atoms): 729 to 1,954 s each on 16 vCPUs (AMD EPYC, Intel Xeon).", "r²SCAN relaxation of the stack in our DFT code, 10 runs (271 atoms): 313 to 844 s each on 16 vCPUs (AMD EPYC, Intel Xeon)."]}